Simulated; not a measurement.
{"formula": "Ba4SeS3", "space_group": "Cmmm", "property": "lattice thermal conductivity", "of": {"temperature_K": 600}, "method": {"name": "the phonons' Boltzmann equation with three-phonon, four-phonon and isotope scattering, and wave-like tunnelling between branches, on forces from r²SCAN+rVV10", "program": "The DFT code, phono3py 4.13 and FourPhonon 1.3, with our own scripts for the force constants", "known_error": "In our test of r²SCAN near 300 K on 7 crystals with such strongly damped phonons, it was typically a factor of 1.4 from the measured value, and mostly too low."}, "notes": ["Se and S are ordered here on sites with like surroundings, over which a real sample may mix them at random. The conductivity is the ordered model's. Scattering by disorder is left out, so the disordered alloy's may be several times lower, above all where it mixes unlike masses.", "The conductivity is a mean over directions, for the perfect lattice as it is at 0 K, whether or not that survives to this temperature.", "The force constants were fitted to the forces in 140 randomly displaced supercells, with Born charges found by perturbation theory with r²SCAN.", "The strongest bonds set the cubic forces' share, which says little of a loosely held atom.", "The carriers' medians are weighted by the heat that each mode carries, and that of the free path needn't be the product of the other two. These medians follow whichever modes still carry the heat, so more scattering can raise them.", "Branches are counted from the lowest at each wavevector.", "The phonons' mesh has 1,530 wavevectors, and a listed mode's share of the heat is that of all its equivalent wavevectors together. The modes nearest Γ also stand for the longer waves that the mesh misses, so their shares, and those of the lowest frequencies, depend on the mesh.", "Tunnelling between branches is in the conductivity, and is left out of the shares of the heat and of the medians.", "An element's sites are numbered in the order in which the structure lists them.", "Wavevectors q are in the reciprocal axes of the conventional cell. After ≡ comes the shortest equivalent one.", "The remaining notes are on the crystal's structure and ground state.", "The gap in r²SCAN+rVV10 is typically 20 to 30% too narrow, by our tests."], "caution": "Some of these results are doubtful; see the notes after them.", "values": {"conductivity_W_per_m_K": 2.5, "conductivity_by_axis_W_per_m_K": {"a": 2.5, "b": 2.3, "c": 2.8}, "isotopically_pure_conductivity_W_per_m_K": 2.5, "conductivity_in_100_nm_grains_W_per_m_K": 1.7, "conductivity_by_axis_within_one_100_nm_grain_W_per_m_K": {"a": 1.7, "b": 1.6, "c": 1.8}, "frequency_below_which_heat_is_carried_in_100_nm_grains_cm-1": {"50%": 52, "90%": 100}, "percent_of_heat_by_the_lowest_three_branches_in_100_nm_grains": 69, "lattice_thermal_diffusivity_mm2_per_s": 2.1, "isochoric_heat_capacity_MJ_per_m3_K": 1.23, "heat_carriers": {"median_free_path_nm": 35, "median_speed_km_per_s": 1.9, "median_lifetime_ps": 15, "percent_of_heat_capacity_that_carries_half_the_heat": 1.0}, "frequency_below_which_heat_is_carried_cm-1": {"50%": 37, "90%": 84}, "percent_of_heat_by_frequency_cm-1": {"0 to 20": 26, "20 to 40": 28, "40 to 60": 21, "60 to 80": 14, "80 to 100": 4, "100 to 120": 4, "over 120": 2}, "percent_of_heat_by_branch": {"1": 44, "2": 19, "3": 16, "4": 3, "5": 3, "6": 2, "7 to 24": 12}, "modes_that_carry_the_most_heat": [{"branch": 1, "at": "q = (1/9, 1/5, 1/17)", "equivalent_wavevectors": 8, "frequency_cm-1": 16, "speed_km_per_s": 2.0, "lifetime_ps": 190, "percent_of_heat": 3.7}, {"branch": 1, "at": "q = (0, 0, 1/17)", "equivalent_wavevectors": 2, "frequency_cm-1": 9, "speed_km_per_s": 2.0, "lifetime_ps": 410, "percent_of_heat": 2.4}, {"branch": 2, "at": "q = (1/9, 0, 1/17)", "equivalent_wavevectors": 4, "frequency_cm-1": 12, "speed_km_per_s": 2.0, "lifetime_ps": 240, "percent_of_heat": 2.3}, {"branch": 1, "at": "q = (1/9, 0, 1/17)", "equivalent_wavevectors": 4, "frequency_cm-1": 12, "speed_km_per_s": 1.9, "lifetime_ps": 220, "percent_of_heat": 2.1}, {"branch": 1, "at": "q = (0, 1/5, 0)", "equivalent_wavevectors": 2, "frequency_cm-1": 10, "speed_km_per_s": 1.9, "lifetime_ps": 280, "percent_of_heat": 2.0}, {"branch": 2, "at": "q = (0, 1/5, 0)", "equivalent_wavevectors": 2, "frequency_cm-1": 10, "speed_km_per_s": 1.9, "lifetime_ps": 260, "percent_of_heat": 1.9}, {"branch": 1, "at": "q = (1/9, 0, 0)", "equivalent_wavevectors": 2, "frequency_cm-1": 8, "speed_km_per_s": 2.0, "lifetime_ps": 320, "percent_of_heat": 1.7}, {"branch": 1, "at": "q = (1/9, 2/5, 1/17)", "equivalent_wavevectors": 8, "frequency_cm-1": 23, "speed_km_per_s": 1.9, "lifetime_ps": 100, "percent_of_heat": 1.6}], "heat_capacity_weighted_anharmonic_linewidth_percent_of_frequency": 5.3, "that_linewidth_without_four_phonon_scattering_percent": 3.5, "cubic_forces_at_classical_thermal_displacements_percent_of_harmonic": 27, "four_phonon_percent_of_heat_carrying_phonons_scattering": 14, "tunnelling_percent_of_conductivity": 7}, "structure": {"cell": {"a": 9.118, "b": 12.894, "c": 4.558}, "sites": [["Ba", "4g", 0.2446, 0, 0], ["Ba", "4j", 0, 0.2473, 0.5], ["Se", "2c", 0.5, 0, 0.5], ["S", "2d", 0, 0, 0.5], ["S", "4e", 0.25, 0.25, 0]], "relaxed_in": "r²SCAN+rVV10", "starting_structure": "a calculated one from the Alexandria database"}, "ground_state": {"method": "r²SCAN+rVV10", "program": "dft", "energy_above_hull_meV_per_atom": 5, "magnetic_order": "none"}, "notes_on_the_results": {"notes": ["The conductivity would be 17% higher without four-phonon scattering, and unchanged in the relaxation-time approximation.", "Our own correction for the longest sound waves, which phono3py's mesh samples poorly, gives 9% of the conductivity.", "The grains' walls are taken to scatter every phonon. The conductivity in grains includes 0.18 W/(m K) of tunnelling, which was calculated again with the walls' scattering added to the modes' widths. The values by axis within one grain include tunnelling.", "Tunnelling isn't calculated again for the mean values without four-phonon scattering and with one isotope of each element, but is held at 0.18 W/(m K).", "By the fitted force constants, the lowest optical mode at Γ is 60 cm⁻¹, moving the atoms mostly along a, with 79% of its kinetic energy on Ba (47% on Ba2 and 32% on Ba1) and 12% on Se; and the lowest mode of the waves that double the cell, at the zone-boundary point q = (1, 0, 0) ≡ (0, 1, 0), is 43 cm⁻¹, moving the atoms mostly along c, with 71% of its kinetic energy on Ba (71% on Ba1) and 22% on Se. A mode can be low because its atoms are heavy, so these shares needn't show which atom is held most loosely.", "At 600 K its phonons are strongly damped. Heat then also shifts their frequencies, which is left out, and can change the value by a third or more.", "A separate calculation of its harmonic spectrum, by frozen waves, found no imaginary mode at its own wavevectors."]}, "run_times": {"this_property": ["Drawing of randomly displaced supercells: 1 s on 4 vCPUs (AMD EPYC).", "r²SCAN+rVV10 single point, 96 runs: from 7 s (40 atoms, 4 k-points) to 16 s (40 atoms, 2×2×2 k-mesh) on 16 vCPUs (AMD EPYC), summing to 18 min.", "r²SCAN+rVV10 single point, 48 runs: from 16 s (24 atoms, 2×2×2 k-mesh) to 22 s (32 atoms, 4 k-points) on 4 vCPUs (AMD EPYC), summing to 15 min.", "r²SCAN DFPT permittivity and Born charges with their ground state (8 atoms, 54 k-points, further k-points of its own for the field's response): 15 s on 16 vCPUs (AMD EPYC).", "phono3py and FourPhonon, phonon Boltzmann transport with three-phonon scattering and randomly sampled four-phonon processes, after a fit of force constants to given forces (8 atoms, 1,530 three-phonon q-points): 3.6 min on 16 vCPUs (AMD EPYC).", "Together these used 6.7 vCPU-hours."]}}